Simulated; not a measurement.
{"formula": "LaMnO4", "space_group": "P2_1/c", "property": "magnetic ordering temperature, exchange couplings and magnons", "method": {"name": "r²SCAN+U (U = 1.7 eV on Mn) fit to collinear orders' energies, with a classical Monte Carlo", "program": "The DFT code and UppASD 6.0.2", "known_error": "On oxides and fluorides with a U it was mostly too low, and came within a quarter of the measured ordering temperature for 7 of 9 in our first test but only 1 of 11 in a second, where it gave 0.1 to 2 times the measured one, and it was far too high for a ferromagnetic iodide."}, "notes": ["These values belong to the calculated collinear order, which may well not be the real one, and another order would have others.", "The couplings are from the energies of collinear orders, with the relaxed crystal held. 27 runs were made, in cells of up to 48 atoms. The k-meshes have 16 to 36 points.", "The Curie–Weiss temperature is much rougher than an ordering temperature, and can have the wrong sign where couplings compete.", "A coupling's neighbours are the number of such pairs that an atom of its first site has, on average.", "With the same couplings, quantum spins S would have mean-field and Curie–Weiss temperatures (S + 1)/S times as large as these classical ones.", "With a U the couplings and magnons may still be too strong. Classical spins order too low, which can hide that in the temperature.", "The remaining notes are on the crystal's structure and ground state.", "In our tests on oxides, the gap in r²SCAN with a U missed measured ones by 0.5 eV on average, and was about as often too wide as too narrow.", "r²SCAN+U can choose the wrong magnetic order, or give one to a crystal that really has none."], "caution": "The crystal's structure or ground state is in some doubt; see the notes after the results.", "values": {"curie_temperature_K": 8.3, "mean_field_temperature_K": 12, "curie_weiss_temperature_K": 12, "model_keeps_the_order": true, "magnon_bandwidth_meV": 5.8, "spin_wave_stiffness_meV_Å2": 13, "exchange_stiffness_pJ_per_m": 0.13, "mean_spins_with_what_they_induce_μB": {"Mn": 2.0}, "chief_couplings": [{"pair": "Mn–Mn", "distance_Å": 4.21, "neighbours": 1, "J_meV": -0.18}, {"pair": "Mn–Mn", "distance_Å": 4.21, "neighbours": 2, "J_meV": -0.05}, {"pair": "Mn–Mn", "distance_Å": 4.37, "neighbours": 2, "J_meV": 0.18}, {"pair": "Mn–Mn", "distance_Å": 4.76, "neighbours": 1, "J_meV": -0.08}, {"pair": "Mn–Mn", "distance_Å": 5.55, "neighbours": 2, "J_meV": 0.78}, {"pair": "Mn–Mn", "distance_Å": 5.75, "neighbours": 1, "J_meV": 0.6}, {"pair": "Mn–Mn", "distance_Å": 5.94, "neighbours": 2, "J_meV": 0.28}, {"pair": "Mn–Mn", "distance_Å": 5.98, "neighbours": 1, "J_meV": 0.38}, {"pair": "Mn–Mn", "distance_Å": 6.37, "neighbours": 1, "J_meV": -0.01}, {"pair": "Mn–Mn", "distance_Å": 6.67, "neighbours": 2, "J_meV": -0.08}, {"pair": "Mn–Mn", "distance_Å": 7.01, "neighbours": 2, "J_meV": -0.01}, {"pair": "Mn–Mn", "distance_Å": 7.1, "neighbours": 2, "J_meV": -0.01}, {"pair": "Mn–Mn", "distance_Å": 7.26, "neighbours": 2, "J_meV": 0.05}, {"pair": "Mn–Mn", "distance_Å": 7.33, "neighbours": 2, "J_meV": 0.01}, {"pair": "Mn–Mn", "distance_Å": 7.82, "neighbours": 1, "J_meV": 0.01}]}, "structure": {"cell": {"a": 6.666, "b": 7.257, "c": 8.381, "beta": 125.89}, "sites": [["La", "4e", 0.1794, 0.1558, 0.2807], ["Mn", "4e", 0.311, 0.6645, 0.1988], ["O", "4e", 0.1043, 0.6598, 0.6102], ["O", "4e", 0.1821, 0.0015, 0.7525], ["O", "4e", 0.3423, 0.6105, 0.0185], ["O", "4e", 0.394, 0.218, 0.1209]], "relaxed_in": "r²SCAN+U (U = 1.7 eV on Mn)", "starting_structure": "a guess, made by putting other elements into another crystal's structure, and relaxing or resizing it with learned potentials"}, "ground_state": {"method": "r²SCAN+U", "program": "dft", "energy_above_hull_meV_per_atom": 61, "magnetic_order": "ferromagnetic", "kind_of_order_is_decided_in_this_method": false}, "notes_on_the_results": {"notes": ["They are fitted to E = −Σ J e·e over pairs of unit vectors, so a positive J favours parallel spins. There are 16 couplings, out to 7.8 Å, which take in those of longer bonds. Of the couplings, 1 is too small to tell from none, and taken as none. The fit misses the energies by 0.00 meV per spin, where those energies span 2.6 meV per spin.", "All of one atom's couplings add up to: Mn +2.99 meV.", "In the model this order is stable against every small turn, so no spiral, canting or other order lies lower.", "The magnons are from linear spin-wave theory without anisotropy. Their stiffness is the geometric mean of three principal values that run from 8.7 to 26 meV Å².", "The remaining notes are on the crystal's structure and ground state.", "The magnetic order is undecided, since the lowest states are too close to rank with confidence.", "The gap depends on the order: in r²SCAN+U and on the same k-points, another state, with opposed spins and no net moment, has a gap that is 0.28 eV wider."]}, "run_times": {"this_property": ["r²SCAN+U single point, 27 runs (spin-polarised): from 11 s (24 atoms, 36 k-points) to 33 s (48 atoms, 16 k-points) on 16 vCPUs, summing to 10 min.", "UppASD, classical Heisenberg Monte Carlo temperature scan with the model's ground state and spin waves (4 spins and 48 couplings per cell, supercells of some thousands of spins): 18 s on 16 vCPUs (AMD EPYC).", "Together these used 2.9 vCPU-hours."]}}